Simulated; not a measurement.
{"material": "amorphous Zr₀.₇P₀.₃O₁.₃₁N₀.₅₆ on monolayer WSe₂", "family": "amorphous insulators on monolayer channels", "design": {"channel": "WSe2", "host": "Zr", "guest": "P", "share": 0.3, "nitrogen": 0.3}, "what": "one periodic stack of amorphous Zr₀.₇P₀.₃O₁.₃₁N₀.₅₆ and monolayer WSe₂, with two interfaces", "formula": "W12Zr30H8N25O59P13Se24", "method": "A stack is periodic, with one perfect trigonal prismatic sheet of 12 formula units between the two faces of a film of the insulator. The film was melted and quenched alone by the learned potential PET-MAD, with every mass set to 25 u, and four hydrogens on each face, which extra anions balance (two H₂O in an oxide). Restraints kept it within 21 Å, the anions apart, and each hydrogen on an anion near its face. That potential, with D3's dispersion, laid the sheet on the film and set the stack's height. Then r²SCAN+rVV10 relaxed its atoms for up to about eight steps at Γ, and r²SCAN at one other k-point lined up the sheet and the film's middle by the potentials at their atoms. The insulator's edges are medians over 6 cells of the glass alone, which PET-MAD quenched and r²SCAN relaxed. They are from PBE0 with 1/ε∞ of exact exchange, in one snapshot of PET-MAD's zero-point and 300 K vibrations. The sheet is cut from the 2H crystal, as r²SCAN+rVV10 relaxes that. Its edges are the free sheet's in HSE06, each moved as spin–orbit coupling moves r²SCAN's. The code is our DFT code, but for the crystal, the spin–orbit shifts and the glass's ε∞, which are VASP's.", "check_against_measurements": {"summary": "This method failed its check, against 20 barriers for holes by photoemission on MoS₂ and WS₂ of one or more layers. A change of insulator was 1.31 eV off (root mean square), where 0.5 was allowed and predicting no change gives 1.28. The values were 1.0 eV off, and the worst, one each of TiO₂ and ZnO, 2.5 eV. Three changes of channel on silica were 0.95 eV off, against 0.57. Six conduction edges by internal photoemission were from 0.4 eV too low to 1.4 eV too high. These figures are from before hydrogen was tethered to the anions in the melt. The channel's gap, which the barrier for electrons subtracts, is unchecked, as are the density, the permittivity and the bonds.", "properties": {}}, "caveats": ["The barriers rest on the dipoles of the film's faces, which the potential and the assumed amount of hydrogen set, and the standard errors leave that out. The potential feels no long-range field, and nothing keeps a film unpolarised. So a stack's barriers are for the film's middle, between faces whose own can differ by 2 eV. An insulator that is grown on a sheet may meet it quite differently, and its screening of the sheet's gap isn't included.", "A stack has a gap if r²SCAN gives it over 0.3 eV at its one k-point. The others are averaged in, and the mean is unsound if they are the majority.", "By our own rule, a cell is partly crystallised if its cations' strongest Bragg peak is over half a perfect crystal's. Glassy ones have 0.15 to 0.4 of it, and some lie between.", "The hybrid's gaps of these glasses can miss those of real films by about 2 eV either way. Silica's is 9.9 eV against a measured 8.9 (Afanas'ev and Stesmans, 2000).", "The quick quench leaves defects in some films, such as molecules of water, or silicon with under four anions."], "this_stack": {"electron_barrier_ev": 0.434, "hole_barrier_ev": 2.285, "r2scan_gap_at_one_k_point_ev": 1.913}, "mean_of_all_stacks": {"electron_barrier_ev": 0.914, "hole_barrier_ev": 1.806, "percent_with_a_gap": 75.0}, "partly_crystallised": false, "strongest_bragg_peak_of_the_cations": 0.34, "closest_pair_across_without_hydrogen": {"atoms": "Se–O", "angstrom": 2.97}, "hydrogens_on_no_anion": 0, "oxygens_with_two_or_more_hydrogens": 0, "quench_ps": 14.7, "structure_from_learned_potential": {"lattice_angstrom": [[11.424, 0.0, 0.0], [-5.712, 9.894, 0.0], [0.0, 0.0, 24.976]], "sites_fractional": [["W", 0.187, 0.6845, 0.0733], ["Se", 0.8541, 0.353, 0.0059], ["Se", 0.8536, 0.35, 0.1394], ["W", 0.3544, 0.0184, 0.0722], ["Se", 0.0203, 0.6842, 0.0067], ["Se", 0.0212, 0.6863, 0.14], ["W", 0.1877, 0.1853, 0.072], ["Se", 0.8536, 0.8505, 0.0067], ["Se", 0.8553, 0.854, 0.1395], ["W", 0.3538, 0.5181, 0.0733], ["Se", 0.0211, 0.1858, 0.0051], ["Se", 0.0205, 0.1861, 0.1373], ["W", 0.5206, 0.8512, 0.0724], ["Se", 0.1884, 0.5192, 0.0062], ["Se", 0.1869, 0.5178, 0.1403], ["W", 0.5208, 0.3513, 0.0733], ["Se", 0.1872, 0.0178, 0.0056], ["Se", 0.1885, 0.0192, 0.1385], ["W", 0.6878, 0.6851, 0.0737], ["Se", 0.3555, 0.3529, 0.0064], ["Se", 0.3527, 0.3502, 0.1395], ["W", 0.854, 0.0188, 0.0718], ["Se", 0.5212, 0.6835, 0.0066], ["Se", 0.5205, 0.6853, 0.1397], ["W", 0.6874, 0.1852, 0.0722], ["Se", 0.3533, 0.8503, 0.006], ["Se", 0.3548, 0.8529, 0.1388], ["W", 0.8551, 0.5182, 0.074], ["Se", 0.5212, 0.1859, 0.0058], ["Se", 0.5206, 0.1841, 0.1392], ["W", 0.0211, 0.8518, 0.0729], ["Se", 0.6895, 0.5186, 0.0083], ["Se", 0.687, 0.5178, 0.1404], ["W", 0.0205, 0.3527, 0.0722], ["Se", 0.6867, 0.0179, 0.0054], ["Se", 0.688, 0.0185, 0.1379], ["O", 0.6159, 1.0, 0.2602], ["O", 0.4258, 0.6943, 0.7139], ["P", 0.5021, 0.6222, 0.3859], ["Zr", 0.8052, 0.0857, 0.4314], ["Zr", 0.5522, 0.8372, 0.7656], ["Zr", 0.7102, 0.6741, 0.8467], ["O", 0.8656, 0.0834, 0.2544], ["O", 0.523, 0.2042, 0.7916], ["O", 0.0238, 0.1896, 0.4312], ["Zr", 0.874, 0.4352, 0.3181], ["P", 0.0525, 0.3661, 0.6289], ["P", 0.7532, 0.1084, 0.2816], ["O", 0.911, 0.4599, 0.6714], ["Zr", 0.4067, 0.5381, 0.6684], ["O", 0.4801, 0.4535, 0.4807], ["N", 0.9974, 0.3716, 0.5716], ["Zr", 0.2343, 0.6597, 0.4511], ["O", 0.3939, 0.2381, 0.8855], ["Zr", 0.1006, 0.3087, 0.5079], ["Zr", 0.9511, 0.6464, 0.5246], ["O", 0.8634, 0.9462, 0.4057], ["N", 0.3201, 0.8737, 0.4411], ["O", 0.031, 0.1686, 0.3298], ["Zr", 0.0661, 0.1009, 0.6461], ["O", 0.7047, 0.2697, 0.8665], ["N", 0.2184, 0.9924, 0.5388], ["O", 0.8954, 0.1784, 0.507], ["N", 0.7744, 0.2428, 0.7311], ["O", 0.6868, 0.4284, 0.3181], ["O", 0.7077, 0.9358, 0.4858], ["N", 0.9703, 0.2262, 0.6578], ["O", 0.2671, 0.4764, 0.5409], ["O", 0.178, 0.8842, 0.752], ["O", 0.6777, 0.7308, 0.5482], ["O", 0.4317, 0.9816, 0.6833], ["N", 0.121, 0.8552, 0.3737], ["Zr", 0.4753, 0.5831, 0.5307], ["O", 0.5806, 0.7306, 0.8201], ["Zr", 0.6667, 0.1543, 0.803], ["O", 0.7829, 0.2499, 0.2712], ["O", 0.6766, 0.3965, 0.6879], ["O", 0.3831, 0.9626, 0.3461], ["O", 0.5195, 0.7161, 0.3373], ["N", 0.956, 0.8232, 0.5521], ["O", 0.6102, 0.0146, 0.5696], ["P", 0.6127, 0.2558, 0.4751], ["N", 0.1472, 0.6352, 0.3635], ["O", 0.3716, 0.7819, 0.2673], ["O", 0.0427, 0.6648, 0.4445], ["N", 0.8805, 0.9371, 0.6578], ["Zr", 0.0009, 0.872, 0.7331], ["N", 0.1202, 0.2465, 0.8228], ["Zr", 0.7679, 0.209, 0.5515], ["Zr", 0.521, 0.8991, 0.3329], ["O", 0.6481, 0.9368, 0.6939], ["O", 0.6817, 0.5005, 0.8013], ["O", 0.9333, 0.3373, 0.3661], ["Zr", 0.7064, 0.542, 0.3988], ["N", 0.1908, 0.4856, 0.6484], ["P", 0.0454, 0.6924, 0.3828], ["N", 0.468, 0.4341, 0.7226], ["N", 0.8958, 0.6122, 0.3598], ["N", 0.9545, 0.9359, 0.3082], ["N", 0.8132, 0.5575, 0.5934], ["O", 0.8136, 0.6363, 0.4696], ["O", 0.7449, 0.0244, 0.7895], ["N", 0.8939, 0.6836, 0.683], ["Zr", 0.7868, 0.8123, 0.4744], ["Zr", 0.3673, 0.0353, 0.7517], ["Zr", 0.2357, 0.6365, 0.5853], ["N", 0.6338, 0.6877, 0.4234], ["N", 0.4146, 0.192, 0.5828], ["O", 0.0624, 0.6582, 0.6163], ["O", 0.6179, 0.5185, 0.8965], ["P", 0.9971, 0.0838, 0.2787], ["Zr", 0.3124, 0.0033, 0.6243], ["N", 0.6742, 0.1555, 0.4694], ["P", 0.3411, 0.1459, 0.5264], ["O", 0.2836, 0.0792, 0.3991], ["O", 0.272, 0.2223, 0.4991], ["N", 0.4468, 0.1567, 0.4808], ["Zr", 0.4065, 0.2998, 0.4293], ["O", 0.2087, 0.452, 0.3055], ["O", 0.4403, 0.6823, 0.6057], ["Zr", 0.5974, 0.3727, 0.5988], ["O", 0.4106, 0.7316, 0.5014], ["P", 0.9221, 0.5952, 0.6411], ["N", 0.279, 0.1849, 0.7669], ["P", 0.7657, 0.3279, 0.6844], ["O", 0.6342, 0.663, 0.6706], ["P", 0.1244, 0.1259, 0.7875], ["P", 0.0691, 0.9693, 0.5319], ["O", 0.3614, 0.5819, 0.4096], ["Zr", 0.5068, 0.8814, 0.6306], ["O", 0.8147, 0.7509, 0.7699], ["Zr", 0.194, 0.6059, 0.2869], ["P", 0.3561, 0.279, 0.7149], ["O", 0.4972, 0.4767, 0.5963], ["O", 0.8735, 0.806, 0.8837], ["N", 0.6208, 0.3457, 0.4239], ["Zr", 0.8377, 0.0785, 0.7149], ["O", 0.1006, 0.1153, 0.2381], ["O", 0.0783, 0.9935, 0.8178], ["O", 0.1421, 0.9754, 0.6589], ["O", 0.7139, 0.2549, 0.6299], ["O", 0.1321, 0.6391, 0.5216], ["O", 0.7397, 0.0669, 0.3411], ["O", 0.0314, 0.9689, 0.4719], ["O", 0.2555, 0.2835, 0.6731], ["O", 0.4099, 0.188, 0.6899], ["O", 0.2394, 0.269, 0.3895], ["O", 0.0577, 0.0875, 0.5605], ["O", 0.0088, 0.5332, 0.2614], ["O", 0.4834, 0.9607, 0.7922], ["P", 0.2804, 0.9398, 0.3923], ["N", 0.683, 0.3345, 0.5305], ["Zr", 0.581, 0.3485, 0.8583], ["Zr", 0.7947, 0.759, 0.6174], ["O", 0.5702, 0.9287, 0.4091], ["O", 0.1217, 0.4412, 0.452], ["Zr", 0.6909, 0.5713, 0.7266], ["Zr", 0.077, 0.0567, 0.3933], ["N", 0.3311, 0.8441, 0.5962], ["N", 0.0206, 0.0769, 0.7372], ["O", 0.5009, 0.4878, 0.3685], ["Zr", 0.5092, 0.938, 0.4842], ["Zr", 0.1236, 0.3663, 0.3761], ["H", 0.3913, 0.834, 0.2345], ["H", 0.6013, 0.3501, 0.3099], ["H", 0.9752, 0.8714, 0.2882], ["H", 0.866, 0.8878, 0.3289], ["H", 0.0348, 0.2144, 0.8447], ["H", 0.2032, 0.2998, 0.8461], ["H", 0.3191, 0.1553, 0.8726], ["H", 0.9519, 0.8817, 0.867]]}, "structure_after_r2scan": {"lattice_angstrom": [[11.424, 0.0, 0.0], [-5.712, 9.894, 0.0], [0.0, 0.0, 24.976]], "sites_fractional": [["W", 0.2338, 0.7604, 0.0732], ["Se", 0.9006, 0.4282, 0.0053], ["Se", 0.899, 0.4249, 0.1396], ["W", 0.4009, 0.0936, 0.0722], ["Se", 0.0672, 0.7602, 0.0063], ["Se", 0.0677, 0.7604, 0.1405], ["W", 0.234, 0.2604, 0.073], ["Se", 0.9014, 0.927, 0.0064], ["Se", 0.9012, 0.9276, 0.1399], ["W", 0.4012, 0.5929, 0.0733], ["Se", 0.0677, 0.2605, 0.0056], ["Se", 0.067, 0.2618, 0.1392], ["W", 0.5674, 0.926, 0.0725], ["Se", 0.2347, 0.5939, 0.0065], ["Se", 0.2325, 0.5921, 0.14], ["W", 0.5675, 0.4274, 0.0729], ["Se", 0.2329, 0.0929, 0.006], ["Se", 0.2358, 0.094, 0.1395], ["W", 0.7347, 0.7607, 0.0734], ["Se", 0.4008, 0.4268, 0.006], ["Se", 0.4006, 0.426, 0.1402], ["W", 0.9014, 0.0941, 0.0727], ["Se", 0.5677, 0.7587, 0.006], ["Se", 0.5676, 0.7604, 0.1401], ["W", 0.7341, 0.2607, 0.0719], ["Se", 0.4003, 0.9261, 0.0057], ["Se", 0.4015, 0.9274, 0.1394], ["W", 0.9013, 0.5936, 0.0735], ["Se", 0.5675, 0.2616, 0.0054], ["Se", 0.5677, 0.2599, 0.1392], ["W", 0.0678, 0.9269, 0.0734], ["Se", 0.7358, 0.5948, 0.007], ["Se", 0.7342, 0.5934, 0.1404], ["W", 0.066, 0.4266, 0.0724], ["Se", 0.7342, 0.0928, 0.0054], ["Se", 0.7341, 0.0944, 0.1385], ["O", 0.6042, 0.9827, 0.2574], ["O", 0.4042, 0.654, 0.7232], ["P", 0.494, 0.6072, 0.382], ["Zr", 0.8123, 0.0895, 0.4241], ["Zr", 0.5339, 0.8072, 0.7693], ["Zr", 0.6984, 0.6466, 0.8505], ["O", 0.8498, 0.0548, 0.2566], ["O", 0.5055, 0.1769, 0.7924], ["O", 0.0254, 0.173, 0.4331], ["Zr", 0.8622, 0.4082, 0.3212], ["P", 0.0399, 0.3419, 0.6337], ["P", 0.7397, 0.0879, 0.2804], ["O", 0.8944, 0.4359, 0.6734], ["Zr", 0.3869, 0.5153, 0.6719], ["O", 0.4658, 0.4477, 0.4788], ["N", 0.984, 0.3384, 0.5754], ["Zr", 0.2243, 0.6423, 0.4526], ["O", 0.3727, 0.2143, 0.8862], ["Zr", 0.0933, 0.2903, 0.5111], ["Zr", 0.9351, 0.6277, 0.5229], ["O", 0.8592, 0.9384, 0.4011], ["N", 0.313, 0.8619, 0.4439], ["O", 0.0129, 0.1533, 0.3317], ["Zr", 0.0426, 0.0719, 0.6458], ["O", 0.6861, 0.2418, 0.8673], ["N", 0.2048, 0.9837, 0.5397], ["O", 0.8887, 0.1974, 0.4957], ["N", 0.7512, 0.2111, 0.7298], ["O", 0.681, 0.4112, 0.317], ["O", 0.7134, 0.9368, 0.4815], ["N", 0.959, 0.2035, 0.6636], ["O", 0.2544, 0.4573, 0.5467], ["O", 0.1653, 0.8532, 0.7532], ["O", 0.6653, 0.718, 0.5453], ["O", 0.4185, 0.962, 0.6825], ["N", 0.113, 0.8376, 0.3749], ["Zr", 0.4622, 0.5663, 0.5341], ["O", 0.5717, 0.706, 0.8233], ["Zr", 0.6497, 0.1279, 0.8041], ["O", 0.7801, 0.2326, 0.2701], ["O", 0.6592, 0.3705, 0.6873], ["O", 0.373, 0.9427, 0.3467], ["O", 0.5051, 0.6915, 0.331], ["N", 0.9436, 0.8049, 0.5527], ["O", 0.6027, 0.9946, 0.567], ["P", 0.5981, 0.2371, 0.4733], ["N", 0.1422, 0.6176, 0.3649], ["O", 0.3562, 0.7657, 0.2655], ["O", 0.036, 0.6479, 0.4448], ["N", 0.8508, 0.9164, 0.6526], ["Zr", 0.989, 0.8389, 0.7366], ["N", 0.0945, 0.214, 0.8201], ["Zr", 0.7561, 0.19, 0.549], ["Zr", 0.506, 0.8751, 0.33], ["O", 0.6224, 0.9019, 0.6959], ["O", 0.6532, 0.469, 0.8027], ["O", 0.9155, 0.306, 0.3738], ["Zr", 0.699, 0.5276, 0.3961], ["N", 0.1763, 0.4663, 0.6523], ["P", 0.0392, 0.6746, 0.3829], ["N", 0.4491, 0.4055, 0.7216], ["N", 0.8899, 0.5906, 0.3601], ["N", 0.9721, 0.9335, 0.3037], ["N", 0.8066, 0.5364, 0.5929], ["O", 0.8035, 0.6228, 0.4674], ["O", 0.7279, 0.998, 0.7896], ["N", 0.8754, 0.6591, 0.6836], ["Zr", 0.7761, 0.8023, 0.4698], ["Zr", 0.3527, 0.0099, 0.7522], ["Zr", 0.2193, 0.6178, 0.5883], ["N", 0.6304, 0.6768, 0.4172], ["N", 0.4039, 0.1773, 0.5831], ["O", 0.0543, 0.638, 0.6228], ["O", 0.6122, 0.4908, 0.9003], ["P", 0.9938, 0.0801, 0.2781], ["Zr", 0.2955, 0.985, 0.6242], ["N", 0.6496, 0.13, 0.4647], ["P", 0.3272, 0.1366, 0.527], ["O", 0.2766, 0.0635, 0.3986], ["O", 0.2573, 0.2135, 0.5005], ["N", 0.4327, 0.1564, 0.4806], ["Zr", 0.3972, 0.292, 0.4289], ["O", 0.1962, 0.4325, 0.3068], ["O", 0.4277, 0.6665, 0.6104], ["Zr", 0.5892, 0.3531, 0.599], ["O", 0.3968, 0.7092, 0.5032], ["P", 0.9098, 0.5733, 0.6427], ["N", 0.2582, 0.1558, 0.7656], ["P", 0.7491, 0.3021, 0.6839], ["O", 0.6201, 0.6397, 0.6733], ["P", 0.1032, 0.0947, 0.7861], ["P", 0.0524, 0.951, 0.5311], ["O", 0.3558, 0.5691, 0.4072], ["Zr", 0.4964, 0.8693, 0.6289], ["O", 0.8037, 0.7183, 0.7734], ["Zr", 0.1842, 0.5863, 0.2866], ["P", 0.3363, 0.2511, 0.7141], ["O", 0.4958, 0.4621, 0.5958], ["O", 0.859, 0.7799, 0.8885], ["N", 0.6111, 0.3338, 0.4238], ["Zr", 0.815, 0.0471, 0.7151], ["O", 0.0993, 0.1326, 0.2376], ["O", 0.0619, 0.9646, 0.8174], ["O", 0.122, 0.9482, 0.659], ["O", 0.7019, 0.234, 0.6282], ["O", 0.1139, 0.6134, 0.5236], ["O", 0.7185, 0.0493, 0.3407], ["O", 0.017, 0.9461, 0.4704], ["O", 0.2348, 0.254, 0.6725], ["O", 0.3904, 0.1599, 0.6895], ["O", 0.2319, 0.2516, 0.385], ["O", 0.0352, 0.0687, 0.5578], ["O", 0.9966, 0.5095, 0.2654], ["O", 0.4659, 0.9337, 0.7926], ["P", 0.2732, 0.9239, 0.3935], ["N", 0.672, 0.3141, 0.529], ["Zr", 0.5609, 0.3192, 0.8611], ["Zr", 0.773, 0.7355, 0.6171], ["O", 0.5456, 0.8837, 0.4061], ["O", 0.1264, 0.4272, 0.4536], ["Zr", 0.6732, 0.5439, 0.7283], ["Zr", 0.0727, 0.04, 0.3918], ["N", 0.3174, 0.8264, 0.5963], ["N", 0.9969, 0.037, 0.7359], ["O", 0.4918, 0.4706, 0.3668], ["Zr", 0.5073, 0.9152, 0.4803], ["Zr", 0.119, 0.3504, 0.3782], ["H", 0.376, 0.8249, 0.2348], ["H", 0.5944, 0.3374, 0.3065], ["H", 0.0082, 0.8845, 0.2813], ["H", 0.8794, 0.868, 0.3192], ["H", 0.0146, 0.1829, 0.8451], ["H", 0.1822, 0.2819, 0.8381], ["H", 0.2929, 0.1289, 0.8788], ["H", 0.9396, 0.8552, 0.8731]]}, "definitions": "The barrier for holes is the channel's valence edge less the insulator's, and that for electrons is the insulator's conduction edge less the channel's. By our own rule, the glass's valence edge passes over one filled level for every 20 anions, which in oxides usually puts it 0.2 to 0.7 eV under the highest, and with nitrogen can put it further. Its conduction edge passes over up to as many empty levels that are spread over fewer than ten atoms.", "run_times": ["r²SCAN and HSE06 on the channel in our DFT code, 2 runs (3 to 12 atoms): 24 to 45 s each on 16 vCPUs (AMD EPYC, Intel Xeon).", "melt, quench and vibrations of the glass with PET-MAD, 6 runs (106 atoms): 2,125 to 3,042 s each on 4 vCPUs (AMD EPYC).", "r²SCAN relaxation of the glass in our DFT code, 6 runs (106 atoms): 198 to 1,381 s each on 16 vCPUs (AMD EPYC, Intel Xeon).", "levels of the glass in our DFT code, once with HSE06 and twice with dielectric-dependent PBE0, 6 runs (106 atoms): 187 to 373 s each on 16 vCPUs (AMD EPYC).", "melt and quench of the film with PET-MAD, 16 runs (135 atoms): 894 to 3,313 s each on 4 vCPUs (AMD EPYC, Intel Xeon).", "relaxation of the sheet on the film with PET-MAD and D3, 16 runs (171 atoms): 545 to 846 s each on 4 vCPUs (AMD EPYC).", "r²SCAN+rVV10 relaxation of the stack in our DFT code, 16 runs (171 atoms): 83 to 213 s each on 16 vCPUs (AMD EPYC, Intel Xeon)."]}